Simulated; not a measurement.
{"material": "amorphous Zr₅₅Si₃₆Ta₉ oxide", "nominal_atomic_percent": {"O": 67.16, "Si": 11.82, "Ta": 2.96, "Zr": 18.06}, "how_its_cells_were_made": "The learned potential PET-MAD-S 1.6 cooled 6 melts of about 99 atoms (starting temperature 3700 to 4200 K) at 81 to 92 K/ps, with its pressure corrected to DFT's, to 45% of their starting temperature, and then to 300 K in a few ps. VASP, in r²SCAN+rVV10 without spin, then relaxed each glass's atoms and volume at 0 K. Springs kept the hot anions from pairing. So fast a quench leaves more disorder than a real glass has, and the composition may really crystallise or unmix.", "cell": "Number 2 of 6. One cell's values scatter about the glass's.", "atoms_in_the_cell": {"O": 68, "Si": 11, "Ta": 4, "Zr": 18}, "structure": {"method": "A learned potential's quench, last relaxed in r²SCAN+rVV10 by our DFT code.", "cubic_cell_side_angstrom": 11.188, "positions_angstrom": {"O": [[3.4, 8.05, 6.45], [2.13, 0.92, 3.4], [2.47, 7.27, 3.14], [6.54, 2.31, 3.38], [2.01, 9.55, 4.03], [11.0, 6.16, 3.33], [3.15, 6.22, 10.12], [5.98, 6.46, 5.17], [1.38, 1.74, 0.92], [9.77, 5.97, 0.89], [0.52, 4.17, 0.99], [0.75, 7.25, 10.7], [10.54, 5.0, 9.13], [9.74, 10.52, 7.04], [7.21, 7.54, 7.38], [7.42, 3.61, 5.83], [7.42, 4.96, 3.5], [9.55, 3.88, 4.31], [1.84, 4.74, 7.9], [10.56, 8.52, 1.98], [8.3, 6.06, 9.78], [8.12, 7.47, 2.27], [0.41, 0.16, 5.27], [3.31, 7.77, 0.71], [9.03, 8.2, 11.02], [2.98, 4.89, 4.12], [7.57, 8.67, 4.68], [1.09, 9.67, 7.16], [4.77, 6.44, 2.54], [6.48, 11.11, 4.11], [5.4, 6.08, 8.62], [8.8, 6.03, 5.51], [3.14, 2.93, 5.87], [9.15, 0.54, 9.36], [3.88, 5.37, 6.75], [1.97, 3.4, 10.0], [6.2, 4.94, 1.18], [7.6, 10.87, 1.14], [7.63, 0.68, 7.25], [4.44, 2.81, 8.44], [5.27, 8.82, 3.61], [5.09, 8.71, 8.48], [10.75, 2.73, 10.27], [6.15, 2.25, 0.91], [11.09, 0.01, 2.37], [10.11, 1.97, 7.32], [8.8, 3.55, 1.36], [3.07, 5.13, 1.49], [9.98, 7.8, 7.89], [7.66, 3.28, 9.72], [3.01, 0.07, 5.82], [2.47, 8.76, 9.53], [4.74, 4.29, 10.55], [5.38, 1.2, 6.5], [5.8, 7.25, 0.02], [0.57, 3.6, 6.11], [5.72, 9.63, 6.21], [3.98, 11.13, 8.26], [10.56, 10.29, 11.18], [1.8, 1.7, 7.89], [0.1, 2.52, 3.16], [7.41, 9.46, 9.31], [4.47, 10.71, 1.82], [6.13, 0.65, 9.75], [8.9, 1.25, 4.96], [1.26, 6.36, 5.64], [10.58, 8.82, 5.29], [1.68, 9.68, 1.3]], "Si": [[9.38, 7.53, 1.31], [0.89, 1.3, 2.4], [11.06, 10.06, 6.25], [9.17, 0.69, 7.78], [1.96, 11.06, 4.63], [0.08, 9.9, 1.36], [8.23, 4.65, 4.92], [6.22, 9.61, 4.7], [2.31, 7.59, 10.58], [0.95, 3.0, 11.16], [3.26, 5.87, 2.9]], "Ta": [[7.05, 3.6, 2.05], [4.55, 5.9, 0.44], [2.24, 4.71, 5.92], [3.54, 1.57, 7.09]], "Zr": [[6.76, 7.46, 9.46], [8.76, 7.82, 6.28], [6.98, 1.66, 5.42], [6.13, 0.49, 2.11], [5.12, 7.15, 6.84], [0.77, 7.59, 4.26], [5.98, 10.6, 8.13], [10.26, 6.96, 9.59], [10.53, 2.21, 5.16], [10.47, 4.54, 2.43], [3.31, 9.14, 2.27], [8.62, 10.37, 10.68], [6.53, 7.08, 3.44], [3.71, 4.74, 8.76], [0.55, 3.19, 8.34], [9.14, 4.28, 10.45], [5.88, 2.53, 10.0], [2.99, 9.42, 7.77]]}}, "density": {"method": "The volume that VASP's r²SCAN+rVV10 gave after the learned potential's quench.", "known_error": "It was 4% from the measured density (root mean square) in 45 oxide glasses and dense films.", "g_per_cm3": 4.46}, "thermal_conductivity": {"method": "Calculated by the harmonic theory of Allen and Feldman, in r²SCAN+rVV10 without spin, by our plane-wave PAW DFT code. That relaxed the cell's atoms again at its volume, to 0.003 eV/Å, and found its force constants by perturbation theory, at 500 eV and Γ. They were interpolated to 4×4×4 wavevectors, with the long-ranged forces of the Born charges. A mode's diffusivity sums its couplings to the others by the heat flux, and we gave that sum's delta function a Gaussian's standard deviation of 1.2 meV, which is four spacings of the lower half of the modes. The modes have Bose–Einstein statistics, and the structure is frozen at every temperature. Anharmonicity, the long free paths of sound waves, any electrons' heat and a film's interfaces are left out.", "known_error": "It usually reads low, and it failed its check on films. For about 55 bulk oxide glasses at room temperature, it gave a median 0.8 of the measured value, and 0.65 to 1.1 for eight in ten. About a quarter of those were measured as diffusivities, which we multiplied by our own heat capacities. For 19 oxide and nitride films the median was 0.8 too, but that range was 0.5 to 1.6, and it predicted the changes between one laboratory's films no better than assuming none. In–Zn and In–Ga–Zn oxides read 0.45 to 0.75, and no oxide of Hf or Zr could be checked. Other temperatures are nearly unchecked, and the cold values can be much lower still, as Si₃N₄'s was at 100 K.", "at_300_k_w_per_m_k": 0.77, "along_x_y_and_z_at_300_k_w_per_m_k": [0.786, 0.773, 0.75], "by_temperature_w_per_m_k": {"100 K": 0.402, "150 K": 0.544, "200 K": 0.643, "250 K": 0.716, "300 K": 0.77, "400 K": 0.841, "500 K": 0.884, "600 K": 0.911}}, "dielectric_response": {"method": "Perturbation theory in r²SCAN+rVV10 by our DFT code, on a shifted 2×2×2 mesh, with the ions' part from the harmonic modes at Γ. One soft mode can dominate that part in a cell.", "known_error": "These weren't themselves checked against measurements. In 356 oxide cells both constants were a median 2% above those of a method in VASP, whose static constant erred by about 25% against measured oxides. That one was 1.6 to 1.8 times too high for five of nine films with much La or Zr, and only 0.4 to 0.6 of the four highest measured constants, those of Nb₂O₅, SrTa₂O₆, LaLuO₃ and a bismuth borate.", "electronic_dielectric_constant": 3.57, "static_dielectric_constant": 13.6, "mean_born_charges_e": {"O": -2.24, "Si": 3.57, "Ta": 5.99, "Zr": 4.94}}, "run_times": ["r²SCAN+rVV10 relaxation, perturbation theory with a field and Allen–Feldman sums in our DFT code (101 atoms): 593 s on 16 vCPUs (AMD EPYC)."]}